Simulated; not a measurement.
{"formula": "CaMnGeO4", "space_group": "Pnma", "property": "band gap and magnetic moments under pressure", "method": {"name": "r²SCAN+U (U = 1.7 eV on Mn), from cells of slightly less and more volume with the shape and atoms relaxed, at 0 K", "program": "dft", "known_error": "In our tests of r²SCAN on nine mostly stiff crystals without moments, the gap's dE/d ln V was on average 1.0 eV from the measured one and its dE/dP 7 meV per GPa, though a soft crystal's error per GPa can be many times that, and those tests say nothing of a magnet's slopes."}, "notes": ["The remaining notes are on the crystal's structure and ground state.", "In our tests on oxides of divalent Mn or Ni, the gap in r²SCAN with a U was mostly too narrow, by up to 1.8 eV.", "r²SCAN+U can choose the wrong magnetic order, or give one to a crystal that really has none."], "caution": "Some of these results are doubtful; see the notes after them.", "structure": {"cell": {"a": 11.311, "b": 6.534, "c": 5.103}, "sites": [["Ca", "4c", 0.2238, 0.25, 0.4885], ["Mn", "4a", 0, 0, 0], ["Ge", "4c", 0.4131, 0.25, 0.9248], ["O", "4c", 0.053, 0.25, 0.7372], ["O", "4c", 0.4148, 0.25, 0.2662], ["O", "8d", 0.1545, 0.5368, 0.2729]], "relaxed_in": "r²SCAN+U (U = 1.7 eV on Mn)", "starting_structure": "a calculated one from the Materials Project"}, "values": {"gap_slope_with_pressure_meV_per_GPa": -6.0, "gap_slope_with_log_volume_eV": 0.61, "least_direct_gap_slope_with_log_volume_eV": 0.68, "log_moment_slope_with_log_volume": 0.05, "hydrostatic_bulk_modulus_GPa": 102}, "ground_state": {"method": "r²SCAN+U", "program": "dft", "energy_above_hull_meV_per_atom": 0, "band_gap_eV": 2.45, "magnetic_order": "antiferromagnetic"}, "notes_on_the_results": {"notes": ["With 2% less and more volume (steps of 0.02 in ln V), and the shape and atoms relaxed, in the same magnetic order, the pressure changes by +2.14 and −1.96 GPa, which is a bulk modulus of 102 GPa. Each 1% of volume changes a by 0.46%, b by 0.33% and c by 0.21%.", "The r²SCAN+U gap changes by −13 meV when squeezed and by +11 meV when stretched, so dE/d ln V is 0.61 eV and dE/dP is −6.0 meV per GPa.", "The least direct gap changes by −15 meV when squeezed and by +13 meV when stretched, so its dE/d ln V is 0.68 eV and its dE/dP is −6.6 meV per GPa.", "The integral of the spin density's size, which is 0.70 μB per atom, changes by −0.11% when squeezed and by +0.10% when stretched, so d ln m/d ln V is 0.05.", "A slope of under 1 eV in the volume is within the method's error, so even its sign is unsure.", "The remaining notes are on the crystal's structure and ground state.", "In rougher runs, whose k-points may differ, another magnetic order lies only 1.8 meV per Mn above the one that is given, and has a gap in r²SCAN+U that is about 0.3 eV narrower."]}, "run_times": {"this_property": ["r²SCAN+U relaxation in a fixed cell, 6 runs (28 atoms, 108 k-points, spin-polarised): from 43 s (2 steps) to 1.9 min (5 steps) on 16 vCPUs (Intel Xeon), summing to 7.9 min.", "r²SCAN+U single point with band energies, 3 runs (28 atoms, 108 k-points, spin-polarised): from 23 s (bands at 36 k-points) to 63 s (bands at 37 k-points) on 16 vCPUs, summing to 1.8 min.", "Together these used 2.6 vCPU-hours."]}}